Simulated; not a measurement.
{"formula": "La3IrSb", "space_group": "Pnma", "property": "relaxed structure and formation energy", "method": {"name": "r²SCAN+rVV10", "program": "dft"}, "notes": ["A learned potential took the relaxation's first steps, and DFT finished it. No distortion of lower symmetry was looked for, except any that an order of spins or orbitals brings, so the crystal may be unstable against one.", "The values with spin–orbit coupling rest on a further run, with no atom moved. All the others leave it out.", "The hull is built from a list of measured and predicted phases of these elements, in the same method. Most of those were relaxed by a learned potential and then loosely by DFT, which in a few left the potential's cell as it was.", "In our tests the cohesive energies of 22 transition metals missed by 0.4 eV per atom on average, and a compound carries its elements' errors in proportion.", "The states at the Fermi level are averaged over about 0.1 eV.", "A label such as La1 counts that element's sites, in the structure's order.", "The formation energy is relative to double hcp La, fcc Ir and rhombohedral Sb."], "caution": "Some of these results are doubtful; see the notes after them.", "structure": {"cell": {"a": 8.486, "b": 4.68, "c": 15.293}, "sites": [["La", "4c", 0.0319, 0.25, 0.1], ["La", "4c", 0.1403, 0.25, 0.5069], ["La", "4c", 0.3097, 0.25, 0.7838], ["Ir", "4c", 0.1791, 0.25, 0.938], ["Sb", "4c", 0.4133, 0.25, 0.1786]], "relaxed_in": "r²SCAN+rVV10", "before_relaxation": {"source": "a guess, made by putting other elements into another crystal's structure, and relaxing or resizing it with learned potentials", "space_group": "Pnma", "cell": {"a": 8.584, "b": 4.581, "c": 15.539}, "sites": [["La", "4c", 0.0199, 0.25, 0.1004], ["La", "4c", 0.1428, 0.25, 0.5144], ["La", "4c", 0.3148, 0.25, 0.7873], ["Ir", "4c", 0.1883, 0.25, 0.9435], ["Sb", "4c", 0.4031, 0.25, 0.1796]]}}, "values": {"formation_energy_eV_per_atom": -1.028, "energy_above_hull_meV_per_atom": 0, "cohesive_energy_eV_per_atom": 5.64, "band_gap_eV": 0.0, "states_at_fermi_level_per_eV_per_atom": 0.81, "unenhanced_sommerfeld_coefficient_mJ_per_K2_per_mol_of_atoms": 1.91, "density_g_per_cm3": 7.99, "volume_Å3_per_atom": 30.37, "magnetic_order": "none", "formation_energy_with_spin_orbit_eV_per_atom": -1.019, "band_gap_with_spin_orbit_eV": 0.0, "states_at_fermi_level_with_spin_orbit_per_eV_per_atom": 0.76, "dimensions_of_bonding": 3, "is_polar": false, "nearest_neighbours_Å": {"La–Ir": 2.61, "La–Sb": 3.37}, "neighbours": {"La1": "3 Ir (1 at 2.77 and 2 at 3.00 Å), 2 Sb at 3.45 and 3.53 Å and 7 La (1 at 3.70, 2 at 3.89 and 4 at 3.90 Å)", "La2": "2 Ir at 2.99 Å (103° apart), 5 La (2 at 3.35, 1 at 3.70 and 2 at 3.90 Å) and 3 Sb (1 at 3.43 and 2 at 3.55 Å)", "La3": "1 Ir at 2.61 Å, 4 Sb (2 at 3.37 and 2 at 3.41 Å) and 2 La at 3.90 Å", "Ir": "6 La at 2.61 to 3.00 Å [octahedron, uneven bonds, angles 76 to 103°]", "Sb": "9 La at 3.37 to 3.55 Å"}, "lowest_mixture_of_other_formulas": [{"formula": "La5IrSb2", "space_group": "Pnma", "share_of_atoms": 0.64, "formation_energy_eV_per_atom": -1.083, "structure_is_from": "Alexandria"}, {"formula": "La4Ir3", "space_group": "I-43d", "share_of_atoms": 0.28, "formation_energy_eV_per_atom": -0.721, "structure_is_by_analogy": true}, {"formula": "LaSb", "space_group": "Fm-3m", "share_of_atoms": 0.08, "formation_energy_eV_per_atom": -1.52, "structure_is_from": "the Materials Project"}], "energy_above_that_mixture_meV_per_atom": -12}, "notes_on_the_results": {"notes": ["Learned potentials relaxed some other structures of this formula and put them higher, and DFT didn't calculate them, so one may still be lower.", "No lower state came from starting with parallel or opposed spins."], "on_the_method": {"known_error": "On compounds with a large volume per atom in our tests, it missed measured formation enthalpies by 0.06 eV per atom and volumes by 1.7% on average. Its competing phases and elements may have used any of our builds. Put on one zero, their energies agreed within 0.13 meV per atom in nine of ten, but about one magnetic run in fifty ended in another state."}}, "run_times": {"relaxation_and_ground_state": ["The learned potential PET-MAD, first guess at the structure, which DFT may not use (20 atoms): 15 s on 4 vCPUs (AMD EPYC).", "r²SCAN+rVV10 single point (20 atoms, 16 k-points, spin-polarised): 79 s on 4 vCPUs (Intel Xeon).", "r²SCAN+rVV10 single point, 19 runs (20 atoms): from 9 s (60 k-points, light settings) to 94 s (60 k-points, spin-polarised, light settings) on 16 vCPUs, summing to 10 min.", "r²SCAN+rVV10 relaxation (20 atoms, 64 k-points, 8 steps): 62 s on 16 vCPUs (Intel Xeon).", "r²SCAN+rVV10 single point with band energies (20 atoms, 80 k-points, bands at 98 k-points): 32 s on 16 vCPUs (AMD EPYC).", "r²SCAN+rVV10 single point with density of states (20 atoms, 32 k-points, 256-point k-mesh for the density of states): 22 s on 16 vCPUs (AMD EPYC).", "r²SCAN+rVV10+SOC single point with density of states (20 atoms, 32 k-points, 256-point k-mesh for the density of states): 90 s on 16 vCPUs (AMD EPYC).", "Together these used 3.7 vCPU-hours."]}}